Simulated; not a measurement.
{"formula": "Al7BN8", "space_group": "Cm", "property": "point defect", "of": {"defect": "N on B's site"}, "method": {"name": "HSE06 supercell at one k-point, with the atoms relaxed from where r²SCAN left them after a search in PBEsol, and corrected for its size, with r²SCAN's changes of energy in a larger supercell of 240 atoms", "program": "VASP 6.6.1, with our DFT code for the band gap and the permittivities, and pydefect 0.10.1 for the correction", "known_error": "This sort of defect wasn't checked systematically, but donors' levels deeper than 0.1 eV were 0.3 eV from measured ones on average, and anion vacancies' 0.5 eV; those tests had no larger supercell and no relaxation in the hybrid."}, "notes": ["Charges from +2 to −2 were calculated, in a supercell of 96 atoms whose images lie 9.8 Å apart. There, at one mean-value k-point, away from Γ, VASP relaxed 23 defect structures with PBEsol, and then, with r²SCAN, the best at each charge that the defect held. A relaxation stops, often at its first step in the second functional, once it is predicted to gain under 4 meV more in the first or 8 meV in the second, and that gain is counted. One that runs out of steps may have up to 50 meV left. The size correction (after Kumagai and Oba) uses a static permittivity of 8.9 to 9.6 by axis.", "Only the nearest neighbours are listed, so longer bonds may be left out.", "The remaining notes are on the crystal's structure and ground state.", "The gap in r²SCAN is typically 20 to 30% too narrow, by our tests."], "caution": "Some of these results are doubtful; see the notes after them.", "structure": {"cell": {"a": 9.765, "b": 6.091, "c": 7.182, "beta": 132.7}, "sites": [["Al", "2a", 0, 0, 0], ["Al", "2a", 0.0951, 0, 0.6771], ["Al", "2a", 0.5158, 0, 0.004], ["Al", "4b", 0.2637, 0.2519, 0.5113], ["Al", "4b", 0.3422, 0.2446, 0.1726], ["B", "2a", 0.5887, 0, 0.6741], ["N", "2a", 0.3235, 0, 0.0039], ["N", "2a", 0.4203, 0, 0.6709], ["N", "2a", 0.7938, 0, 0.9766], ["N", "2a", 0.9055, 0, 0.6749], ["N", "4b", 0.0727, 0.2707, 0.5221], ["N", "4b", 0.1504, 0.2458, 0.1743]], "relaxed_in": "r²SCAN", "starting_structure": "an ordered model of a disordered alloy, made by putting other elements into a structure from the Materials Project or the Crystallography Open Database and relaxing it with the learned potential PET-OMat"}, "values": {"host_band_gap_eV": 5.06, "stable_charges": [2, 1, 0, -1, -2], "transition_levels": [{"charges": "+2/+1", "above_valence_band_eV": 0.79, "below_conduction_band_eV": 4.26}, {"charges": "+1/0", "above_valence_band_eV": 1.9, "below_conduction_band_eV": 3.16}, {"charges": "0/-1", "above_valence_band_eV": 1.94, "below_conduction_band_eV": 3.12}, {"charges": "-1/-2", "above_valence_band_eV": 3.53, "below_conduction_band_eV": 1.52}], "capture_of_a_carrier": {"charge_before": 0, "captures": "electron", "zero_phonon_line_eV": 3.12, "relaxation_energy_eV": 2.86, "mean_phonon_energy_meV": 36, "huang_rhys_factor": 78.4, "classical_barrier_to_nonradiative_capture_eV": 0.01, "emission_peak_if_radiative_eV": null, "emission_width_at_300_K_eV": null}}, "ground_state": {"method": "r²SCAN", "program": "our DFT code", "energy_above_hull_meV_per_atom": 136, "magnetic_order": "none"}, "notes_on_the_results": {"notes": ["VASP then relaxed the perfect cell and five of the defect's structures in HSE06, on the same lattice. The perfect cell's atoms moved by up to 0.01 Å, which gained 0.01 eV, and the defect's structures were given the same moves beforehand. The valence-band top is the perfect cell's highest level, moved by r²SCAN's step from its k-point to the true top. The gap of 5.06 eV is HSE06's by our DFT code on r²SCAN's structure, less the 0.03 eV by which relaxing narrowed it at the cell's k-point.", "With r²SCAN, VASP also relaxed the states that are stable or nearly so in a larger supercell, of 240 atoms whose images lie 14.4 Å apart, and corrected them likewise. That changed their energies by −0.04 eV at +2, +0.02 eV at +1, +0.04 eV at 0, −0.07 eV at −1 and −0.10 eV at −2. HSE06 wasn't run in that cell, and its energies at those charges are given the same changes. A still larger cell might move a level by up to as much again, either way.", "As the Fermi level rises through the gap, the defect's charge goes from +2 to +1, then 0, then −1, then −2. (+2/+1) lies 0.79 eV above the valence-band top and 4.26 eV below the conduction-band bottom. (+1/0) lies 1.90 eV above the valence-band top and 3.16 eV below the conduction-band bottom. (0/−1) lies 1.94 eV above the valence-band top and 3.12 eV below the conduction-band bottom. (−1/−2) lies 3.53 eV above the valence-band top and 1.52 eV below the conduction-band bottom.", "Counting from the valence-band top, the study from r²SCAN's energies, in HSE06's gap of 5.09 eV on r²SCAN's structure, has (+2/+1) at 0.92 eV; (+1/0) at 1.94 eV; (0/−1) at 1.98 eV; (−1/−2) at 3.65 eV.", "At a charge of +2, it has 3 N at 1.35 Å, where B had 4 N at 1.63 to 1.71 Å (of which 1 N is now 2.89 Å away), and lies 0.6 Å off the site. At a charge of +1, with one unpaired electron and 63% of the atoms' spin on one N, it has 3 N at 1.44 Å, where B had 4 N at 1.63 to 1.71 Å (of which 1 N is now 2.80 Å away), and lies 0.5 Å off the site. At a charge of 0, it has 3 N at 1.51 to 1.59 Å, where B had 4 N at 1.63 to 1.71 Å (of which 1 N is now 2.89 Å away), and one N atom has moved 1.0 Å away from the defect's site. At a charge of −1, with one unpaired electron and 76% of the atoms' spin on one N, it has 2 N at 1.46 to 1.50 Å, where B had 4 N at 1.63 to 1.71 Å (of which 2 N are now 2.77 Å away), and lies 0.4 Å off the site, and 2 N atoms have moved 0.8 Å away from the defect's site. At a charge of −2, it has 2 N at 1.56 to 1.59 Å, where B had 4 N at 1.63 to 1.71 Å (of which 2 N are now 2.81 to 3.12 Å away), and lies 0.9 Å off the site, and one N atom has moved 1.1 Å away from the defect's site.", "The defect's own relaxation in HSE06 gained 0.11 eV at +2, 0.04 eV at +1, 0.04 eV at 0, 0.02 eV at −1 and 0.02 eV at −2.", "At a charge of 0 the defect can capture an electron from the conduction-band bottom, which frees 3.12 eV. The atoms then move, by 4.4 amu^½ Å in mass-weighted distance, and give 2.86 eV to phonons, so the emission peaks at 0.26 eV. Of that relaxation, 0.21 eV is the correction for the cell's size, mostly for the ions' polarisation beyond it. The motion and its forces are only those within the cell. By the forces that set off that motion, the phonons' mean energy is 36 meV, and so the Huang–Rhys factor is 78. That makes the band 0.76 eV wide at half its height in the cold, and 0.97 eV at 300 K. The two states' parabolas cross 0.01 eV up, which is the classical barrier to capture without light. Any error in HSE06's gap passes into these energies. Stiff modes rule the phonons' mean energy, so the Huang–Rhys factor is a lower bound. By these energies so much of what the capture frees goes to phonons that it would hardly give light, so its peak and width are only for information. In our one test, HSE06 put the emission of C in GaN 0.6 eV too low.", "The charge 0 is stable by only 0.02 eV, which is within this method's error, so it may not be stable at all. HSE06 often makes so wide a gap too narrow, by a few tenths of an eV or, in the widest, by over 2 eV, so levels may lie further from one edge or both than is given, and one just inside the true gap may be missed."]}, "run_times": {"this_property": ["Our DFT code, r²SCAN single point (16 atoms, 4×4×4 k-mesh): 10 s on 4 vCPUs (AMD EPYC).", "Our DFT code, HSE06 single point (16 atoms, 32 k-points): 18 s on 16 vCPUs (AMD EPYC).", "Our DFT code, r²SCAN single point with band energies (16 atoms, 108 k-points, bands at 4 k-points): 11 s on 4 vCPUs (AMD EPYC).", "Our DFT code, r²SCAN DFPT Γ-point phonons, permittivity and Born charges with their ground state (16 atoms, 4×4×4 k-mesh, further k-points of its own for the field's response): 24 s on 16 vCPUs (AMD EPYC).", "pydefect, finite-size charge corrections, 30 runs: 2 to 3 s each on 4 vCPUs, summing to 65 s.", "Its runs, timed or not, include those on the perfect crystal, and the semilocal search for the defect's structures."]}}